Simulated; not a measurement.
{"formula": "CaHgSn", "space_group": "P6_3mc", "property": "electron–phonon coupling and superconductivity", "method": {"name": "An attempt at harmonic phonons and their coupling to the electrons by linear response in PBEsol, with spin–orbit coupling, and then at the isotropic Eliashberg equations, with an assumed μ* of 0.13, the conventional value (arXiv:cond-mat/9604124), which we take at the phonons' root mean square energy", "program": "dft"}, "notes": ["The second relaxation has no spin–orbit coupling.", "It's in PBEsol since we don't run r²SCAN's linear response with spin–orbit coupling."], "caution": "Some of these results are doubtful; see the notes after them.", "structure": {"cell": {"a": 4.834, "c": 7.809}, "sites": [["Ca", "2a", 0, 0, 0], ["Hg", "2b", "1/3", "2/3", 0.1854], ["Sn", "2b", "1/3", "2/3", 0.7873]], "relaxed_in": "r²SCAN", "starting_structure": "a calculated one from the Materials Project"}, "values": {"electron_phonon_coupling_lambda": null, "superconducting_temperature_K": null}, "ground_state": {"method": "r²SCAN", "program": "dft", "energy_above_hull_meV_per_atom": 0, "magnetic_order": "none"}, "notes_on_the_results": {"notes": ["No value is given. Its Fermi surface has features that are too fine for the mesh. There were 3 runs, in which the phonons' mesh, the k-points and the Fermi surface's mesh stood for supercells of the following widths. At 14, 29 and 86 Å, the Fermi surface wasn't well resolved, and λ was 0.16. At 14, 29 and 115 Å, the Fermi surface wasn't well resolved, and λ was 0.15. At 14, 29 and 173 Å, the same happened. No larger mesh was tried, by our limits on a calculation's memory and time.", "The run's numbers follow all the same. They may be far off.", "The DFT code relaxed the crystal again in PBEsol, where its volume is 3.2% smaller. Linear response gave its harmonic phonons and their coupling to the electrons, with spin–orbit coupling, on a mesh that stands for a supercell 14 Å wide. The electrons' smearing of 0.4 eV, with which the phonons were calculated, can hide a weak charge-density wave. For the sums over the Fermi surface, the phonons and their coupling were interpolated onto a much denser mesh.", "Coupling: λ = 0.15, with 0.15 states per eV per atom at PBEsol's Fermi level. The phonons that couple have a logarithmic mean of 8.6 meV and a root mean square of 12.2 meV, so λ⟨ω²⟩ = 23 meV². That product goes inversely as the mass of the atoms that move, so it weighs light atoms most, and compares the strength of scattering only between crystals of like masses. The highest phonon is 24.2 meV.", "Phonons under 8.4 meV give half of λ. By wavevector, the 15% of the zone that couples most strongly gives half. The three lowest of the 18 branches give 33%. By the atoms that move, Ca gives 0.03, Hg gives 0.07 and Sn gives 0.05.", "Transition: the isotropic Eliashberg equations give none down to 0.1 K with an assumed repulsion of μ* = 0.13, or even 0.10.", "The coupling makes the electrons 1 + λ = 1.15 times as heavy, and with that their heat capacity over the temperature is γ = 1.21 mJ/(mol K²) per formula unit. The bands alone give a plasma energy of E = 1.8 eV and a Fermi speed of v = 0.46 × 10⁶ m/s, in the mean over directions. With no isotropic transition, no gap, penetration depth or coherence length is given.", "With an eighth of the points on the mesh for the Fermi surface, λ comes out 1% higher. The density of states on the mesh for the Fermi surface is 10% below the converged one, so λ is probably about as much too low. The figure that is given for the states at the Fermi level is the converged one, and not the mesh's. These numbers are from the run at 14, 29 and 173 Å. At q = (0.5, 0, 0) and q = (0.5, 0, 0.5) in the reciprocal axes of the cell that is given, where a distortion would double the primitive cell, the phonons are merely interpolated, so an instability there could be missed."], "on_the_method": {"known_error": "In our tests on 11 heavy superconductors it gave 0.4 to 3.4 times the measured transition temperatures, and typically 0.8 times. Those runs had passed the checks that this one failed."}}, "run_times": {"this_property": ["PBEsol single point, 2 runs (6 atoms): 4 s (75 k-points) and 10 s (700 k-points) on 4 vCPUs (AMD EPYC).", "PBEsol relaxation (6 atoms, 320 k-points, 6 steps): 13 s on 4 vCPUs (AMD EPYC).", "PBEsol+SOC DFPT electron–phonon coupling with its ground state, Boltzmann resistivity and Eliashberg equations, 3 runs (6 atoms, 144 k-points, 18-point q-mesh): from 17 min (3,888-point fine k- and q-mesh) to 53 min (31,104-point fine k- and q-mesh) on 60 vCPUs (AMD EPYC), summing to 95 min.", "Together these used 95 vCPU-hours."]}}